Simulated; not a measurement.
{"reaction": "Te(NHtBu)2 → Te(NHtBu) + NHtBu", "what": "Loss of NHtBu from bis(tert-butylamido)tellurium as a radical, in the gas", "ligands": {"NHtBu": "tert-butylamido"}, "about": "Each species is calculated as one uncharged molecule in vacuum, in its lowest form found, whatever its form in a real solid, liquid or vapour. Molecules are chosen to fill series, and some have never been made.", "series": ["Loss of NHtBu from M(NHtBu)2 as a radical, in the gas", "Loss of X from TeX2 as a radical, in the gas", "Loss of NHtBu from Te(NHtBu)Z as a radical, in the gas"], "method": {"program": "The DFT code, in Gaussian basis sets, with all electrons and scalar relativity (X2C).", "structures": "Shapes, conformers and spins were searched with the learned potential OrbMol-v2. The lowest few of each spin were then relaxed in PBE0-D3(BJ), which also gave the harmonic vibrations. That used x2c-TZVPPall on C and H, and the energies' basis on other atoms.", "energies": "Single points on those structures, each with a search for lower electronic states, in x2c-TZVPPall (quadruple zeta from K on) with added diffuse functions, and with no counterpoise correction. Open shells are unrestricted, and so is a singlet where that lowers it. Each species has the spin that is lowest in ωB97M-V, which is the main method. ωB97M(2) is a double hybrid.", "CCSD(T)": "On restricted Hartree–Fock orbitals, in x2c-TZVPPall, plus MP2's change on going to x2c-QZVPPall with added diffuse functions. Hf to Hg instead have cc-pwCVTZ-PP and cc-pwCVQZ-PP, with core potentials. The valence is correlated, with any shells just under it, and the rest is frozen. It isn't extrapolated to a complete basis.", "thermal_terms": "An ideal gas at 1 bar, of rigid rotors with PBE0-D3(BJ)'s unscaled harmonic vibrations. The entropy of modes under about 100 cm⁻¹ is damped by Grimme's formula. Only one conformer counts, so entropies and free energies of floppy molecules are rough. All the methods share these terms, and the spin–orbit shift.", "charges_and_bond_orders": "Intrinsic charges and spin populations come from the DFT code's own form of intrinsic atomic orbitals, and bond orders are Wiberg–Mayer indices in similar orbitals.", "spin_orbit_coupling": "Its shift is that of self-consistent two-component PBE0, in a triple-zeta basis with spin–orbit core potentials on heavy atoms. A light degenerate radical has its first-order lowering instead, and a free F, Cl or Br atom has its hydride's shift plus that lowering (an atom's from the DFT code's built-in PBE atom)."}, "check_against_measurements": "This reaction counts as unchecked, as the check had too few cases like it. On 36 measured main-group bond enthalpies (nearly all to H, halogens or alkyls, and none of them to Ga or In), ωB97M-V is off by a mean of 10 kJ/mol (3.1%), and passes the marks that were set beforehand.", "check_of_the_search": "Of 139 random reactions that were searched again, with 2.5 times the effort and other random starts, 0 of 263 species and 2 of 32 saddles came out over 4 kJ/mol lower. The largest fall in a barrier was 41 kJ/mol (13%). The reaction enthalpies moved by a mean of 0.1 kJ/mol (0.04%). That leaves out 1 whose repeat hadn't ended.", "products_less_reactants": {"enthalpy_at_298_K_kJ_per_mol": {"ωB97M-V": 205.6, "PBE0-D3(BJ)": 198.6, "r²SCAN-D4": 184.2, "ωB97M(2)": 214.6, "CCSD(T)": 211.7}, "agreement": "The 5 values agree on its sign. They span 30 kJ/mol, or 15% of ωB97M-V's.", "its_parts_kJ_per_mol": {"ωB97M-V electronic energy": 220.8, "spin–orbit shift": -4.7, "PBE0-D3(BJ) zero-point energy": -12.0, "heating to 298 K": 1.4}, "PBE0-D3(BJ)_entropy_at_298_K_J_per_mol_K": 212, "ωB97M-V_Gibbs_energy_at_1_bar_kJ_per_mol": {"298 K": 142, "500 K": 98, "700 K": 53}, "D3(BJ)_dispersion's_part_of_PBE0's_value_kJ_per_mol": 20.7}, "the_broken_bond_in_PBE0-D3(BJ)": {"ligand": "NHtBu", "distances_Å": {"Te–N": 2.007}, "bond_order": 0.9, "relaxed_force_constant_N_per_m": 249, "ligand's_intrinsic_charge_e": -0.3, "ligand's_Bader_charge_e": -0.46, "electronic_energy_to_part_the_unrelaxed_fragments_kJ_per_mol": 227, "their_relaxation_afterwards_kJ_per_mol": {"the rest": -3, "the ligand": -11}}, "ceilings_on_the_rate": {"method": "A rough ceiling, as no path was searched: the equilibrium constant, times the rate at which the two products would rejoin if every collision of hard spheres 5 Å across did so, and at most kT/h. A barrier to rejoining, a change of spin or the need to line up makes the real rate lower, perhaps by powers of ten. It's the forward rate alone, in the high-pressure limit, so a small molecule at a reactor's pressure can be far slower, and a surface far faster. The rates aren't checked against measurements, and an error of 10 kJ/mol changes one 8-fold at 300 °C. The methods share their entropies, whose error can be tenfold too, and isn't in the spread.", "200 °C": {"log10_of_the_rate_per_s": {"ωB97M-V": -1.7, "PBE0-D3(BJ)": -0.9, "r²SCAN-D4": 0.6, "ωB97M(2)": -2.7, "CCSD(T)": -2.4}, "spread_across_methods_in_powers_of_ten": 3.3, "in_ωB97M-V": {"set_by": "the products' parting", "ΔH_kJ_per_mol": 204, "log10_of_the_prefactor_of_exp(−ΔH/RT)_per_s": 20.8}}, "300 °C": {"log10_of_the_rate_per_s": {"ωB97M-V": 2.3, "PBE0-D3(BJ)": 2.9, "r²SCAN-D4": 4.2, "ωB97M(2)": 1.5, "CCSD(T)": 1.7}, "spread_across_methods_in_powers_of_ten": 2.8, "in_ωB97M-V": {"set_by": "the products' parting", "ΔH_kJ_per_mol": 203, "log10_of_the_prefactor_of_exp(−ΔH/RT)_per_s": 20.8}}, "400 °C": {"log10_of_the_rate_per_s": {"ωB97M-V": 5.1, "PBE0-D3(BJ)": 5.6, "r²SCAN-D4": 6.7, "ωB97M(2)": 4.4, "CCSD(T)": 4.6}, "spread_across_methods_in_powers_of_ten": 2.4, "in_ωB97M-V": {"set_by": "the products' parting", "ΔH_kJ_per_mol": 202, "log10_of_the_prefactor_of_exp(−ΔH/RT)_per_s": 20.7}}}, "species": [{"species": "Te(NHtBu)2", "name": "bis(tert-butylamido)tellurium", "formula": "C8H20N2Te", "spin": "singlet", "starts_relaxed": {"by the learned potential": 32, "by DFT, until clearly higher": 2}, "in_PBE0-D3(BJ)": {"bonds_to_the_centre": [{"ligand": "NHtBu", "count": 2, "distances_Å": {"Te–N": 2.007}, "bond_order": 0.9, "relaxed_force_constant_N_per_m": 249, "ligand's_intrinsic_charge_e": -0.3}], "angles_degrees": {"N–Te–N": [109]}, "centre's_charge_e": {"intrinsic": 0.59, "Bader": 0.92}, "dipole_moment_D": 1.94, "highest_filled_level_eV": -5.84, "orbital_gap_eV": 5.47, "zero_point_energy_kJ_per_mol": 724.7, "entropy_at_298_K_J_per_mol_K": 507, "strongest_harmonic_infrared_bands_[cm⁻¹,km/mol]": [[1245, 163], [3040, 92], [3115, 72], [3125, 138], [3136, 80]], "atoms_Å": "Te 0.000 0.000 0.000; C 1.967 3.113 -2.316; C 1.040 1.909 -2.191; C 1.580 0.757 -3.027; C -0.356 2.286 -2.682; N 1.057 1.520 -0.775; H 1.595 3.953 -1.724; H 2.034 3.441 -3.355; H 2.969 2.861 -1.966; H 2.595 0.506 -2.715; H 0.956 -0.131 -2.909; H 1.593 1.025 -4.085; H -1.025 1.425 -2.622; H -0.329 2.616 -3.723; H -0.776 3.092 -2.078; H 1.087 2.322 -0.163; C -2.274 0.903 2.499; C -2.462 1.494 1.108; C -3.950 1.632 0.807; C -1.798 2.868 1.043; N -1.925 0.556 0.115; H -2.781 -0.060 2.573; H -2.679 1.574 3.258; H -1.214 0.750 2.712; H -4.430 2.293 1.532; H -4.440 0.658 0.847; H -4.107 2.058 -0.188; H -2.251 3.557 1.760; H -1.895 3.300 0.045; H -0.735 2.787 1.282; H -2.344 0.687 -0.794"}}, {"species": "Te(NHtBu)", "name": "(tert-butylamido)tellurium", "formula": "C4H10NTe", "spin": "doublet", "⟨S²⟩_in_ωB97M-V": 0.755, "starts_relaxed": {"by the learned potential": 24, "by DFT, until clearly higher": 1}, "in_PBE0-D3(BJ)": {"bonds_to_the_centre": [{"ligand": "NHtBu", "count": 1, "distances_Å": {"Te–N": 1.973}, "bond_order": 1.22, "relaxed_force_constant_N_per_m": 338, "ligand's_intrinsic_charge_e": -0.14}], "centre's_charge_e": {"intrinsic": 0.14, "Bader": 0.34}, "centre's_intrinsic_spin_population": 0.73, "dipole_moment_D": 2.22, "highest_filled_level_eV": -5.79, "orbital_gap_eV": 2.88, "zero_point_energy_kJ_per_mol": 360.8, "entropy_at_298_K_J_per_mol_K": 388, "strongest_harmonic_infrared_bands_[cm⁻¹,km/mol]": [[1245, 85], [1389, 40], [3043, 41], [3129, 46], [3138, 44]], "atoms_Å": "Te 0.000 0.000 0.000; C -0.983 -3.305 0.254; C -0.823 -2.539 1.560; C -0.208 -3.441 2.623; C -2.181 -2.022 2.031; N 0.106 -1.422 1.364; H -1.674 -4.138 0.390; H -0.021 -3.696 -0.080; H -1.378 -2.654 -0.527; H -0.078 -2.901 3.565; H 0.764 -3.814 2.297; H -0.857 -4.296 2.817; H -2.081 -1.471 2.968; H -2.605 -1.350 1.282; H -2.877 -2.848 2.188; H 0.660 -1.198 2.175"}}, {"species": "NHtBu", "name": "tert-butylaminyl radical", "formula": "C4H10N", "smiles": "CC(C)(C)[NH]", "spin": "doublet", "⟨S²⟩_in_ωB97M-V": 0.754}], "run_times": ["search over shapes, conformers and spins, with the learned potential OrbMol-v2, 3 runs (15 to 31 atoms): 38 to 194 s each on 4 vCPUs (AMD EPYC).", "PBE0-D3(BJ) relaxations and vibrations, in the DFT code (31 atoms): 408 s on 16 vCPUs (AMD EPYC).", "single points in four functionals, with PBE0's charges and bond orders, in the DFT code (31 atoms): 208 s on 16 vCPUs (AMD EPYC).", "PBE0-D3(BJ) relaxations and vibrations, in the DFT code (16 atoms): 207 s on 8 vCPUs (AMD EPYC).", "single points in four functionals, with PBE0's charges and bond orders, in the DFT code (16 atoms): 138 s on 8 vCPUs (AMD EPYC).", "PBE0-D3(BJ) relaxations and vibrations, in the DFT code (15 atoms): 48 s on 4 vCPUs (AMD EPYC).", "single points in four functionals, with PBE0's charges and bond orders, in the DFT code (15 atoms): 65 s on 4 vCPUs (AMD EPYC).", "PBE0 single points without and with spin–orbit coupling, in the DFT code (31 atoms): 46 s on 8 vCPUs (AMD EPYC).", "CCSD(T) in a triple-zeta basis, and MP2 in a quadruple-zeta one, in the DFT code (31 atoms): 59 s on one H200.", "PBE0 single points without and with spin–orbit coupling, in the DFT code, 2 runs (15 to 16 atoms): 97 to 109 s each on 4 vCPUs (AMD EPYC).", "CCSD(T) in a triple-zeta basis, and MP2 in a quadruple-zeta one, in the DFT code, 2 runs (15 to 16 atoms): 133 to 952 s each on 16 vCPUs (AMD EPYC, Intel Xeon).", "PBE0-D3(BJ) single points of the two unrelaxed fragments, in the DFT code (16 atoms): 17 s on 8 vCPUs (AMD EPYC)."]}